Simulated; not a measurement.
{"formula": "LiCuMnCl6", "space_group": "P4_2nm", "property": "band gap", "method": {"name": "HSE06, without phonons or spin–orbit coupling", "program": "dft", "known_error": "In our tests on 44 magnetic insulators of 3d metals, HSE06 missed the measured gap, mostly an edge of absorption, by 0.7 eV on average, and was usually too wide."}, "notes": ["HSE06's band edges were sought on its k-mesh, at points where the ground state's bands lie at or near their edges, and where its own levels pointed to a narrower gap. So a place that symmetry doesn't fix is usually taken from those bands, and is only rough.", "Coordinates of k are in the reciprocal axes of the conventional cell.", "The remaining notes are on the crystal's structure and ground state.", "r²SCAN binds monovalent Cu in halides too weakly against divalent Cu and the metal, by 0.3 to 0.5 eV for each Cu atom in our tests against measurement. So it makes the real CuCl, CuBr and CuI unstable, and halides with less Cu too stable.", "r²SCAN+U can choose the wrong magnetic order, or give one to a crystal that really has none."], "values": {"band_gap_eV": 2.15, "gap_type": "indirect", "valence_top_at": "near k = (0.33, 0.14, 0)", "conduction_bottom_at": "Z", "least_direct_gap_eV": 2.24, "least_direct_gap_at": "near k = (0.23, 0.23, 0.5)", "sizes_of_the_largest_moments_within_atomic_spheres_μB": {"Mn": 3.74, "Cu": 0.66}}, "structure": {"cell": {"a": 6.191, "c": 10.266}, "sites": [["Li", "2a", 0, 0, 0], ["Cu", "2a", 0, 0, 0.325], ["Mn", "2a", 0, 0, 0.6662], ["Cl", "4c", 0.1759, 0.1759, 0.4952], ["Cl", "4c", 0.1834, 0.1834, 0.8222], ["Cl", "4c", 0.1865, 0.1865, 0.171]], "relaxed_in": "r²SCAN+U (U = 1.7 eV on Mn)", "starting_structure": "a calculated one from the Alexandria database"}, "ground_state": {"method": "r²SCAN+U", "program": "dft", "energy_above_hull_meV_per_atom": 32, "band_gap_eV": 0.83, "magnetic_order": "antiferromagnetic"}, "run_times": {"this_property": ["HSE06 single point with band energies (18 atoms, 18 k-points, bands at 8 k-points, spin-polarised): 59 s on 16 vCPUs (Intel Xeon)."]}}